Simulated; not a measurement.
{"formula": "In5Ge", "space_group": "Cmmm", "property": "Bader charges", "method": {"name": "r²SCAN, with Bader's analysis of the density", "program": "our DFT code", "known_error": "In our tests on over 100 crystals, our DFT code's and VASP's mean charges of an element differed by 0.01 e in the median, and by about 0.3 e at most, in perchlorates, where our DFT code's match a calculation with all the electrons."}, "notes": ["Sites are numbered by element in the order of the structure's list, and are given only where an element's atoms differ by 0.05 e or more.", "A Bader charge is not an oxidation state: in a salt it's usually smaller, and in an alloy it also counts how the atoms share the space.", "Our own script averages the atoms' charges, and gives any maximum of the density on a bond between two like atoms of a non-metal or metalloid to those atoms.", "Electrons between the atoms, as in an electride, count as an atom's unless the density has a maximum there."], "structure": {"cell": {"a": 4.587, "b": 16.835, "c": 3.958}, "sites": [["In", "2a", 0, 0, 0], ["In", "4i", 0, 0.3622, 0], ["In", "4j", 0, 0.1846, 0.5], ["Ge", "2c", 0.5, 0, 0.5]], "relaxed_in": "r²SCAN", "starting_structure": "a calculated one from the Alexandria database"}, "values": {"mean_charges_e": {"In": 0.09, "Ge": -0.46}, "charges_of_unlike_sites_e": {"In1": 0.22, "In2": 0.06, "In3": 0.06}, "mean_basin_volumes_Å3": {"In": 25.7, "Ge": 24.5}}, "ground_state": {"method": "r²SCAN", "program": "our DFT code", "energy_above_hull_meV_per_atom": 118, "magnetic_order": "none"}, "run_times": {"this_property": ["Our DFT code, r²SCAN single point with Bader charges (6 atoms, 576 k-points): 22 s on 4 vCPUs (AMD EPYC)."]}}